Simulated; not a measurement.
{"formula": "Ni", "space_group": "Fm-3m", "property": "sound speeds, the Debye temperature, and rough estimates of the thermal conductivity", "method": {"name": "Christoffel's equation for sound, starting from the crystal as relaxed in BEEF-vdW", "program": "VASP 6.6.1", "run_in": "BEEF-vdW", "by_quantity": ["Debye temperature, longitudinal speed of sound, transverse speed of sound: BEEF-vdW, from the elastic constants"], "in_general": "The elastic constants, from strained cells in the ground state's own method, give the speeds and the Debye temperature. Cahill's model gives the conductivity of a glass, and Slack's formula a rough one for the crystal, with no scattering calculated and the anharmonicity guessed from Poisson's ratio. In our test on 51 measured crystals, with r²SCAN's elastic constants, Slack's was typically off by a factor of 2.6, either way. The ground state's own program gives the stresses. Our own scripts fit the elastic constants to them, and apply the published formulas."}, "structure": {"cell": {"a": 3.546}, "sites": [["Ni", "4a", 0, 0, 0]], "relaxed_in": "BEEF-vdW", "starting_structure": "a measured one from the Crystallography Open Database"}, "values": {"longitudinal_sound_speed_of_a_polycrystal_in_km/s": 5.86, "shear_sound_speed_of_a_polycrystal_in_km/s": 3.19, "Debye_mean_of_the_sound_speeds_in_km/s": 3.52, "highest_sound_speed_in_any_direction_in_km/s": 6.28, "lowest_sound_speed_in_any_direction_in_km/s": 2.53, "acoustic_impedance_of_a_polycrystal_in_MRayl": 51.3, "Debye_temperature_from_the_elastic_constants_in_K": 470, "least_lattice_thermal_conductivity_at_300_K_by_Cahill's_model_in_W/(m_K)": 1.16, "lattice_thermal_conductivity_at_300_K_by_Slack's_formula_in_W/(m_K)": null}, "notes_on_the_results": {"notes": ["Sound, from the elastic constants by VASP's BEEF-vdW: in a polycrystal 5.86 km/s lengthwise and 3.19 in shear, from a bulk modulus of 182 GPa, a shear modulus of 89.2 GPa and a density of 8.74 g/cm³. Its acoustic impedance is 51.3 MRayl.", "The three waves' speeds in km/s are 5.41, 3.74 and 3.74 along a. Over all directions they range from 2.53 to 6.28.", "Debye temperature: 470 K, from a mean speed of 3.52 km/s, which is over the single crystal's directions and weights the slowest waves most.", "Cahill's model gives 1.16 W/(m K) at 300 K for the conductivity that its lattice would have as a glass, which is roughly the least that it could have.", "In BEEF-vdW it is a metal, whose electrons carry and scatter heat, so Slack's estimate is left out."]}, "run_times": {"this_calculation": ["The learned potential PET-OMat, finite-difference Hessian to precondition DFT's relaxation, 3 runs (1 atom): 1 to 2 s each on 4 vCPUs (Intel Xeon), summing to 4 s.", "VASP, BEEF-vdW relaxation in a fixed cell for the elastic constants, 3 runs (1 atom, 32×32×32 k-mesh, spin-polarised, 1 step): 72 s to 4.4 min each on 16 vCPUs (AMD EPYC), summing to 9.4 min.", "Together these used 2.5 vCPU-hours."]}}